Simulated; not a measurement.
{"series": "The ions of TaClₙ, in the gas", "what_changes": "the number of Cl ligands, n", "about": "These values are gathered from the members' own records, and the series may have further members that aren't given here. A pair of members is compared in the methods that have both. The methods disagree on it if two put it in opposite orders, each by more than any stated margin, and it's otherwise too close to tell if one is within that margin. Signs are counted likewise. A percentage is null where the mean size is within the margin. Agreement between methods doesn't show that they're right.", "quantities": [{"quantity": "the vertical ionisation energy, in eV", "methods_and_checks": ["Single points in PySCF, in a triple-zeta basis with diffuse functions (quadruple zeta for CCSD(T)), on ωB97X-D3(BJ) structures, with a shared spin–orbit shift and, unless the value is vertical, zero-point energy. A member may never have been made. The check that follows covers only the members that are marked as within it. On 24 measured vertical ionisation energies of transition metals' compounds (d⁰ and d¹⁰ halides and oxides, metallocenes and two carbonyls), ωB97M-V is off by a mean of 0.22 eV (2.3%), which passes the limit of 5% that was set beforehand, as do its trends."], "members": [{"member": "TaCl", "note": "The methods disagree on the spin of TaCl: the quintet is lower in PBE0-D3(BJ) and r²SCAN-D4, by up to 0.22 eV. The relaxed TaCl is taken as the triplet in every method. The spin–orbit shift, which is only rough for a transition metal's ions, is 0.34 eV for this value. Its own record has more doubts.", "ωB97M-V": 7.68, "PBE0-D3(BJ)": 7.36, "r²SCAN-D4": 7.24, "B2GP-PLYP-D3(BJ)": 7.49, "CCSD(T)": 7.63}, {"member": "TaCl2", "note": "The methods disagree on the spin of TaCl2: the doublet is lower in ωB97M-V, by up to 0.03 eV. The relaxed TaCl2 is taken as the quartet in every method.", "ωB97M-V": 8.09, "PBE0-D3(BJ)": 8.14, "r²SCAN-D4": 8.08, "B2GP-PLYP-D3(BJ)": 8.01, "CCSD(T)": 8.09}, {"member": "TaCl3", "note": "The methods disagree on the spin of TaCl3: the triplet is lower in PBE0-D3(BJ), by up to 0.03 eV. The relaxed TaCl3 is taken as the singlet in every method. In ωB97M-V, TaCl3 is a mixture of spins (⟨S²⟩ is 0.43, against 0.00 for a pure singlet), and no energy is corrected for that.", "ωB97M-V": 7.82, "PBE0-D3(BJ)": 7.65, "r²SCAN-D4": 7.6, "B2GP-PLYP-D3(BJ)": 7.61, "CCSD(T)": 7.68}, {"member": "TaCl4", "ωB97M-V": 7.76, "PBE0-D3(BJ)": 7.63, "r²SCAN-D4": 7.49, "B2GP-PLYP-D3(BJ)": 7.47, "CCSD(T)": 7.55}, {"member": "TaCl5", "ωB97M-V": 11.37, "PBE0-D3(BJ)": 10.91, "r²SCAN-D4": 10.59, "B2GP-PLYP-D3(BJ)": 11.3, "CCSD(T)": 11.32}], "agreement": {"margin": 0.05, "all methods": {"on_each_member's_sign": {"agree": 5, "disagree": 0}, "on_each_pair's_order": {"agree": 7, "disagree": 1, "too_close_to_tell": 2}}, "PBE0-D3(BJ) against ωB97M-V": {"on_each_member's_sign": {"agree": 5, "disagree": 0}, "on_each_pair's_order": {"agree": 9, "disagree": 0, "too_close_to_tell": 1}, "mean_difference": -0.206, "mean_absolute_difference_as_percent_of_the_mean_size": 2.6, "mean_absolute_difference_in_changes_between_members_as_percent_of_their_mean_size": 15.7}, "r²SCAN-D4 against ωB97M-V": {"on_each_member's_sign": {"agree": 5, "disagree": 0}, "on_each_pair's_order": {"agree": 10, "disagree": 0}, "mean_difference": -0.344, "mean_absolute_difference_as_percent_of_the_mean_size": 4.0, "mean_absolute_difference_in_changes_between_members_as_percent_of_their_mean_size": 22.8}, "B2GP-PLYP-D3(BJ) against ωB97M-V": {"on_each_member's_sign": {"agree": 5, "disagree": 0}, "on_each_pair's_order": {"agree": 9, "disagree": 0, "too_close_to_tell": 1}, "mean_difference": -0.168, "mean_absolute_difference_as_percent_of_the_mean_size": 2.0, "mean_absolute_difference_in_changes_between_members_as_percent_of_their_mean_size": 7.4}, "CCSD(T) against ωB97M-V": {"on_each_member's_sign": {"agree": 5, "disagree": 0}, "on_each_pair's_order": {"agree": 8, "disagree": 1, "too_close_to_tell": 1}, "mean_difference": -0.09, "mean_absolute_difference_as_percent_of_the_mean_size": 1.1, "mean_absolute_difference_in_changes_between_members_as_percent_of_their_mean_size": 6.6}}}, {"quantity": "the adiabatic ionisation energy, in eV", "methods_and_checks": ["Single points in PySCF, in a triple-zeta basis with diffuse functions (quadruple zeta for CCSD(T)), on ωB97X-D3(BJ) structures, with a shared spin–orbit shift and, unless the value is vertical, zero-point energy. A member may never have been made. Each ion has the lowest form that any start reached. Other isomers weren't searched for, and may lie lower. The check that follows covers only the members that are marked as within it. On 23 measured adiabatic ionisation energies of transition metals' compounds (small oxides, carbonyls, Cp compounds and three monofluorides), ωB97M-V is off by a mean of 0.22 eV (2.9%), which passes the limit of 5% that was set beforehand, as do its trends."], "members": [{"member": "TaCl", "note": "The methods disagree on the spin of TaCl: the quintet is lower in PBE0-D3(BJ) and r²SCAN-D4, by up to 0.22 eV. The relaxed TaCl is taken as the triplet in every method. The spin–orbit shift, which is only rough for a transition metal's ions, is 0.35 eV for this value. Its own record has more doubts.", "ωB97M-V": 7.61, "PBE0-D3(BJ)": 7.27, "r²SCAN-D4": 7.16, "B2GP-PLYP-D3(BJ)": 7.42, "CCSD(T)": 7.55}, {"member": "TaCl2", "note": "The methods disagree on the spin of TaCl2: the doublet is lower in ωB97M-V, by up to 0.03 eV. The relaxed TaCl2 is taken as the quartet in every method.", "ωB97M-V": 7.72, "PBE0-D3(BJ)": 7.76, "r²SCAN-D4": 7.7, "B2GP-PLYP-D3(BJ)": 7.7, "CCSD(T)": 7.82}, {"member": "TaCl3", "note": "The methods disagree on the spin of TaCl3: the triplet is lower in PBE0-D3(BJ), by up to 0.03 eV. The relaxed TaCl3 is taken as the singlet in every method. In ωB97M-V, TaCl3 is a mixture of spins (⟨S²⟩ is 0.43, against 0.00 for a pure singlet), and no energy is corrected for that.", "ωB97M-V": 7.69, "PBE0-D3(BJ)": 7.52, "r²SCAN-D4": 7.49, "B2GP-PLYP-D3(BJ)": 7.5, "CCSD(T)": 7.59}, {"member": "TaCl4", "ωB97M-V": 7.26, "PBE0-D3(BJ)": 7.13, "r²SCAN-D4": 7.02, "B2GP-PLYP-D3(BJ)": 7.02, "CCSD(T)": 7.13}, {"member": "TaCl5", "ωB97M-V": 10.29, "PBE0-D3(BJ)": 10.12, "r²SCAN-D4": 10.08, "B2GP-PLYP-D3(BJ)": 10.24, "CCSD(T)": 10.32}], "agreement": {"margin": 0.05, "all methods": {"on_each_member's_sign": {"agree": 5, "disagree": 0}, "on_each_pair's_order": {"agree": 8, "disagree": 0, "too_close_to_tell": 2}}, "PBE0-D3(BJ) against ωB97M-V": {"on_each_member's_sign": {"agree": 5, "disagree": 0}, "on_each_pair's_order": {"agree": 9, "disagree": 0, "too_close_to_tell": 1}, "mean_difference": -0.154, "mean_absolute_difference_as_percent_of_the_mean_size": 2.1, "mean_absolute_difference_in_changes_between_members_as_percent_of_their_mean_size": 13.0}, "r²SCAN-D4 against ωB97M-V": {"on_each_member's_sign": {"agree": 5, "disagree": 0}, "on_each_pair's_order": {"agree": 9, "disagree": 0, "too_close_to_tell": 1}, "mean_difference": -0.224, "mean_absolute_difference_as_percent_of_the_mean_size": 2.8, "mean_absolute_difference_in_changes_between_members_as_percent_of_their_mean_size": 14.6}, "B2GP-PLYP-D3(BJ) against ωB97M-V": {"on_each_member's_sign": {"agree": 5, "disagree": 0}, "on_each_pair's_order": {"agree": 9, "disagree": 0, "too_close_to_tell": 1}, "mean_difference": -0.138, "mean_absolute_difference_as_percent_of_the_mean_size": 1.7, "mean_absolute_difference_in_changes_between_members_as_percent_of_their_mean_size": 9.4}, "CCSD(T) against ωB97M-V": {"on_each_member's_sign": {"agree": 5, "disagree": 0}, "on_each_pair's_order": {"agree": 8, "disagree": 0, "too_close_to_tell": 2}, "mean_difference": -0.032, "mean_absolute_difference_as_percent_of_the_mean_size": 1.0, "mean_absolute_difference_in_changes_between_members_as_percent_of_their_mean_size": 9.6}}}, {"quantity": "the adiabatic electron affinity, in eV", "methods_and_checks": ["Single points in PySCF, in a triple-zeta basis with diffuse functions (quadruple zeta for CCSD(T)), on ωB97X-D3(BJ) structures, with a shared spin–orbit shift and, unless the value is vertical, zero-point energy. A member may never have been made. Each ion has the lowest form that any start reached. Other isomers weren't searched for, and may lie lower. The check that follows covers only the members that are marked as within it. On 36 measured adiabatic electron affinities of transition metals' compounds (mostly oxides and carbonyls, with only two halides), ωB97M-V is off by a mean of 0.20 eV (9.8%), which passes the limit of 12% that was set beforehand, as do its trends."], "members": [{"member": "TaCl", "note": "The methods disagree on the spin of TaCl: the quintet is lower in PBE0-D3(BJ) and r²SCAN-D4, by up to 0.22 eV. The relaxed TaCl is taken as the triplet in every method. In the reference determinant of B2GP-PLYP-D3(BJ), TaCl is a mixture of spins (⟨S²⟩ is 2.36, against 2.00 for a pure triplet), which makes B2GP-PLYP-D3(BJ) less sure.", "ωB97M-V": 1.12, "PBE0-D3(BJ)": 1.23, "r²SCAN-D4": 1.26, "B2GP-PLYP-D3(BJ)": 1.16, "CCSD(T)": 1.15}, {"member": "TaCl2", "note": "The methods disagree on the spin of TaCl2: the doublet is lower in ωB97M-V, by up to 0.03 eV. The relaxed TaCl2 is taken as the quartet in every method. The methods disagree on the spin of TaCl2⁻: the singlet is lower in r²SCAN-D4, by up to 0.10 eV. The relaxed TaCl2⁻ is taken as the triplet in every method.", "ωB97M-V": 1.7, "PBE0-D3(BJ)": 1.34, "r²SCAN-D4": 1.2, "B2GP-PLYP-D3(BJ)": 1.56, "CCSD(T)": 1.62}, {"member": "TaCl3", "note": "The methods disagree on the spin of TaCl3: the triplet is lower in PBE0-D3(BJ), by up to 0.03 eV. The relaxed TaCl3 is taken as the singlet in every method. In ωB97M-V, TaCl3 is a mixture of spins (⟨S²⟩ is 0.43, against 0.00 for a pure singlet), and no energy is corrected for that. Its own record has more doubts.", "ωB97M-V": 1.27, "PBE0-D3(BJ)": 1.42, "r²SCAN-D4": 1.28, "B2GP-PLYP-D3(BJ)": 1.24, "CCSD(T)": 1.3}, {"member": "TaCl4", "note": "The singlet of TaCl4⁻ lies too close to its triplet to be sure of its spin.", "ωB97M-V": 1.92, "PBE0-D3(BJ)": 1.79, "r²SCAN-D4": 1.7, "B2GP-PLYP-D3(BJ)": 1.74, "CCSD(T)": 1.82}, {"member": "TaCl5", "ωB97M-V": 2.74, "PBE0-D3(BJ)": 2.5, "r²SCAN-D4": 2.35, "B2GP-PLYP-D3(BJ)": 2.47, "CCSD(T)": 2.59}], "agreement": {"margin": 0.05, "all methods": {"on_each_member's_sign": {"agree": 5, "disagree": 0}, "on_each_pair's_order": {"agree": 7, "disagree": 2, "too_close_to_tell": 1}}, "PBE0-D3(BJ) against ωB97M-V": {"on_each_member's_sign": {"agree": 5, "disagree": 0}, "on_each_pair's_order": {"agree": 9, "disagree": 1}, "mean_difference": -0.094, "mean_absolute_difference_as_percent_of_the_mean_size": 11.3, "mean_absolute_difference_in_changes_between_members_as_percent_of_their_mean_size": 35.2}, "r²SCAN-D4 against ωB97M-V": {"on_each_member's_sign": {"agree": 5, "disagree": 0}, "on_each_pair's_order": {"agree": 7, "disagree": 2, "too_close_to_tell": 1}, "mean_difference": -0.192, "mean_absolute_difference_as_percent_of_the_mean_size": 14.4, "mean_absolute_difference_in_changes_between_members_as_percent_of_their_mean_size": 43.2}, "B2GP-PLYP-D3(BJ) against ωB97M-V": {"on_each_member's_sign": {"agree": 5, "disagree": 0}, "on_each_pair's_order": {"agree": 10, "disagree": 0}, "mean_difference": -0.116, "mean_absolute_difference_as_percent_of_the_mean_size": 7.5, "mean_absolute_difference_in_changes_between_members_as_percent_of_their_mean_size": 19.8}, "CCSD(T) against ωB97M-V": {"on_each_member's_sign": {"agree": 5, "disagree": 0}, "on_each_pair's_order": {"agree": 10, "disagree": 0}, "mean_difference": -0.054, "mean_absolute_difference_as_percent_of_the_mean_size": 4.5, "mean_absolute_difference_in_changes_between_members_as_percent_of_their_mean_size": 12.6}}}, {"quantity": "the peak of the total cross section for ionisation by electrons, in Å²", "methods_and_checks": ["The binary-encounter-Bethe (BEB) model, on PySCF's Hartree–Fock orbitals with its threshold moved to DFT's ionisation energy, or on G₀W₀'s levels from ωB97X-D3(BJ). Both have core potentials beyond Ne. On 1 measured peak cross section of a transition metal's compound, BEB on Hartree–Fock's levels is off by 0.30 Å² (2.0%), but that is too few to judge."], "members": [{"member": "TaCl", "note": "The methods disagree on the spin of TaCl: the quintet is lower in PBE0-D3(BJ) and r²SCAN-D4, by up to 0.22 eV. The relaxed TaCl is taken as the triplet in every method. In the reference determinant of B2GP-PLYP-D3(BJ), TaCl is a mixture of spins (⟨S²⟩ is 2.36, against 2.00 for a pure triplet), which makes B2GP-PLYP-D3(BJ) less sure.", "BEB on Hartree–Fock's levels": 8.63, "BEB on G₀W₀'s levels": 10.4}, {"member": "TaCl2", "note": "The methods disagree on the spin of TaCl2: the doublet is lower in ωB97M-V, by up to 0.03 eV. The relaxed TaCl2 is taken as the quartet in every method.", "BEB on Hartree–Fock's levels": 11.5, "BEB on G₀W₀'s levels": 12.5}, {"member": "TaCl3", "note": "The methods disagree on the spin of TaCl3: the triplet is lower in PBE0-D3(BJ), by up to 0.03 eV. The relaxed TaCl3 is taken as the singlet in every method. In ωB97M-V, TaCl3 is a mixture of spins (⟨S²⟩ is 0.43, against 0.00 for a pure singlet), and no energy is corrected for that.", "BEB on Hartree–Fock's levels": 13.6, "BEB on G₀W₀'s levels": 15.2}, {"member": "TaCl4", "BEB on Hartree–Fock's levels": 15.6, "BEB on G₀W₀'s levels": 18.0}, {"member": "TaCl5", "BEB on Hartree–Fock's levels": 18.2, "BEB on G₀W₀'s levels": 21.0}], "agreement": {"BEB on G₀W₀'s levels against BEB on Hartree–Fock's levels": {"on_each_member's_sign": {"agree": 5, "disagree": 0}, "on_each_pair's_order": {"agree": 10, "disagree": 0}, "mean_difference": 1.91, "mean_absolute_difference_as_percent_of_the_mean_size": 14.2, "mean_absolute_difference_in_changes_between_members_as_percent_of_their_mean_size": 18.9}}}, {"quantity": "the mean static electronic polarisability, in Å³", "methods_and_checks": ["ωB97M-V without its VV10 term, in PySCF, with all electrons in x2c-TZVPPall and diffuse functions. The polarisability is the electronic part alone, from the dipole in small static fields. The check that follows covers only the members that are marked as within it. On 16 measured polarisabilities (of hydrides, halides, three metallocenes and OsO4), ωB97M-V is off by a mean of 0.31 Å³ (3.6%), which passes the limit of 6% that was set beforehand, as do its trends."], "members": [{"member": "TaCl", "note": "The methods disagree on the spin of TaCl: the quintet is lower in PBE0-D3(BJ) and r²SCAN-D4, by up to 0.22 eV. The relaxed TaCl is taken as the triplet in every method. In the reference determinant of B2GP-PLYP-D3(BJ), TaCl is a mixture of spins (⟨S²⟩ is 2.36, against 2.00 for a pure triplet), which makes B2GP-PLYP-D3(BJ) less sure.", "ωB97M-V": 13.2}, {"member": "TaCl2", "note": "The methods disagree on the spin of TaCl2: the doublet is lower in ωB97M-V, by up to 0.03 eV. The relaxed TaCl2 is taken as the quartet in every method.", "ωB97M-V": 11.2}, {"member": "TaCl3", "note": "The methods disagree on the spin of TaCl3: the triplet is lower in PBE0-D3(BJ), by up to 0.03 eV. The relaxed TaCl3 is taken as the singlet in every method. In ωB97M-V, TaCl3 is a mixture of spins (⟨S²⟩ is 0.43, against 0.00 for a pure singlet), and no energy is corrected for that.", "ωB97M-V": 13.2}, {"member": "TaCl4", "ωB97M-V": 14.7}, {"member": "TaCl5", "ωB97M-V": 17.2}]}]}